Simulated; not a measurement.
{"formula": "CuMgVO4", "space_group": "Cmcm", "property": "refractive index and optical absorption", "method": {"name": "r²SCAN by independent particles, moved to HSE06's gap, without excitons, local fields, phonons or spin–orbit coupling", "program": "dft", "known_error": "In our tests on 54 crystals with direct gaps over 1.2 eV, it missed the refractive index measured below the gap by 3% on average, while Abbe numbers were about a quarter too high, and absorption near the edge was often only half the measured."}, "notes": ["The onsets share the error of HSE06's gap. In our tests on 25 oxides of early transition metals to which it gave 2 to 4 eV, HSE06 missed the measured gap, mostly an edge of absorption, by 0.4 eV on average, and was usually too wide.", "Coordinates of k are in the reciprocal axes of the conventional cell.", "The remaining notes are on the crystal's structure and ground state.", "r²SCAN binds monovalent Cu in oxides too weakly against divalent Cu and the metal, by about 0.1 eV for each Cu atom in our test against measurement. So it makes Cu₂O unstable against CuO and Cu, though the real one is stable.", "r²SCAN puts Cu's and Ag's filled d levels too high, so such a compound's gap is typically 0.8 to 1.5 eV too narrow, and can close."], "structure": {"cell": {"a": 5.7, "b": 8.625, "c": 6.245}, "sites": [["Cu", "4c", 0, 0.3363, 0.25], ["Mg", "4a", 0, 0, 0], ["V", "4c", 0, 0.6436, 0.25], ["O", "8f", 0, 0.2412, 0.5299], ["O", "8g", 0.2479, 0.0231, 0.25]], "relaxed_in": "r²SCAN", "starting_structure": "a calculated one from the Materials Project"}, "values": {"refractive_index_at_long_wavelengths": 2.28, "electronic_permittivity": 5.18, "refractive_index_at_589_nm": 2.46, "refractive_index_at_589_nm_by_polarisation": {"along a": 2.12, "along b": 2.33, "along c": 2.87}, "birefringence_at_long_wavelengths": 0.518, "birefringence_at_589_nm": 0.745, "abbe_number": 6.4, "onset_of_direct_absorption_at_1_per_μm_eV": 2.84, "onset_above_band_gap_eV": 0.2, "onset_of_direct_absorption_at_10_per_μm_eV": 2.88, "direct_absorption_at_589_nm_per_μm": 0, "efficiency_of_an_ideal_solar_cell_0.5_μm_thick_by_direct_absorption_percent": 6.0}, "ground_state": {"method": "r²SCAN", "program": "dft", "energy_above_hull_meV_per_atom": 19, "magnetic_order": "none"}, "notes_on_the_results": {"notes": ["Every transition is moved up by 1.29 eV, which makes the least direct gap 2.84 eV, as in HSE06. The band gap in HSE06 is 2.64 eV, and without phonons nothing is absorbed between the two.", "The transition across r²SCAN's least direct gap, at a point near k = (0, 1, 0.27), is weak: its Kane energy 2|p|²/m is 0.17 eV, as a mean over polarisations (0.00 along a, 0.00 along b and 0.51 along c). No transition at that point up to 3.0 eV higher has a mean Kane energy of 1 eV. But absorption is strong just above that gap, so the transition across the least direct gap doesn't describe the edge.", "The polarisations' onsets lie close together: their spread, from where one reaches 1 per μm to where all do, is 0.06 eV.", "Up to 10 eV, the mean ε₂, smoothed, has 5 peaks, of which the lowest in energy and the most prominent are 5.8 at 3.4 eV, 4.7 at 5.1 eV, 3.7 at 6.7 eV and 6.0 at 9.0 eV.", "Sunlight (AM1.5G) offers 4.6 mA/cm² above the band gap of 2.64 eV, of which a film 500 nm thick on a mirror, with no reflection at its front, absorbs 2.8. With only the radiative loss of a perfect absorber with that gap, a film's efficiency would be 6.0%."]}, "run_times": {"this_property": ["HSE06 single point with band energies (14 atoms, 180 k-points, bands at 3 k-points): 65 s on 16 vCPUs (AMD EPYC).", "r²SCAN single point with independent-particle optics, 2 runs (14 atoms, 128 k-points): 11 s (1 k-point for the optics, 30 empty bands) and 2.9 min (47 empty bands) on 4 vCPUs (AMD EPYC).", "Together these used 30 vCPU-minutes."]}}